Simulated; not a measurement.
{"formula": "Ba2MnPt3Sn4", "space_group": "P-4m2", "property": "magnetocrystalline anisotropy and orbital moments", "method": {"name": "r²SCAN with spin–orbit coupling, in the projected form, by second variation, summed by tetrahedra", "program": "dft", "known_error": "On 20 ferromagnetic metals in our tests, given their measured structures and orders, it had the measured easy direction for 16 and the anisotropy constant within a factor of two for 10, but another order can reverse its sign. r²SCAN has no unique form for spins that can tilt. On 60 random magnets with small cells, in the DFT code but with smearing, older PAW data and coarser k-meshes, the spin–orbit part in its multicollinear form, which we trust less, differed from the projected form's by a median of 21%, and had the other sign for 6. In the projected form, second variation came within 10% of self-consistent runs for 56 of the 58 of those that had both."}, "notes": ["These values belong to the calculated collinear order, which may well not be the real one, and another order would have others.", "With so heavy an element, second variation can be a third off a self-consistent result.", "The anisotropy is for 0 K, and includes the dipolar energy. We haven't tested the orbital moments against measurements.", "An element's sites are numbered as they come in the structure.", "The remaining notes are on the crystal's structure and ground state.", "r²SCAN can give a metal moments that are too large, or that the real one lacks, and can choose the wrong order."], "caution": "Some of these results are doubtful; see the notes after them.", "values": {"anisotropy_constant_MJ_per_m3": 0.19, "anisotropy_energy_meV_per_magnetic_atom": 0.29, "easy_axis": "c", "direction_is_clear_of_the_k_point_error": false, "spin_magnetisation_T": 0.18, "orbital_moments_μB": {"spins along c": {"Mn": 0.002, "Sn3": -0.006}, "spins along [110]": {"Mn": 0.003, "Sn3": -0.003}}}, "structure": {"cell": {"a": 4.726, "c": 11.013}, "sites": [["Ba", "2g", 0, 0.5, 0.2487], ["Mn", "1a", 0, 0, 0], ["Pt", "1b", 0.5, 0.5, 0], ["Pt", "2g", 0, 0.5, 0.6215], ["Sn", "1c", 0.5, 0.5, 0.5], ["Sn", "1d", 0, 0, 0.5], ["Sn", "2g", 0, 0.5, 0.8713]], "relaxed_in": "r²SCAN", "starting_structure": "a calculated one from the Alexandria database"}, "ground_state": {"method": "r²SCAN", "program": "dft", "energy_above_hull_meV_per_atom": 58, "magnetic_order": "ferromagnetic", "kind_of_order_is_decided_in_this_method": false}, "notes_on_the_results": {"notes": ["Spin–orbit coupling is added to the collinear state by second variation. In r²SCAN the spin moments within atomic spheres are Mn 4.09, Sn3 −0.09 μB.", "The easy axis comes out as c. Spins at right angles to it, along [110], cost 0.294 meV per magnetic atom more, so K = 0.191 MJ/m³, to within about 0.190 from the k-points and how they are summed. K is too near its error, so which direction is easier isn't settled.", "In meV per magnetic atom, the energy along [110] less that along c is made of +0.385 from spin–orbit coupling in second variation with smearing, −0.059 from removing the smearing and −0.032 from the dipolar fields between the atoms (without a sample's shape). Half the change in each element's spin–orbit energy is Ba +0.128, Mn +0.189, Pt +0.311, Sn −0.284. That splits what two elements cause together equally between them, and would add up to the first part if second order were exact.", "Orbital moments are means over a site's atoms, projected on orthogonalised (Löwdin) atomic orbitals, in second variation, and positive where parallel to the atom's spin.", "The anisotropy field 2|K|/M would be 2.63 T and the hardness 2.68, but no field, magnetic hardness or energy product is given as a value, since K's sign isn't settled.", "The dipolar part is summed over the spin density of the run without spin–orbit coupling. It leaves out each atom's field on itself, taking an atom to be all the points that lie nearest to it. With touching spheres as the atoms, it would be −0.031 meV per magnetic atom, in place of −0.032.", "In its projected form, r²SCAN sees the spin density only along the direction that is being tested, so a tilt of the spins away from that direction has no exchange field.", "The finest k-mesh has 5,832 points. The directions' energies are summed on it by tetrahedra, which have no smearing but converge more slowly with the k-mesh. The density, the spin and orbital moments and the elements' shares have a Gaussian smearing of 0.1 eV. The PAW data and the cutoff, of 627 eV, are the defaults of the DFT code.", "The remaining notes are on the crystal's structure and ground state.", "The magnetic order is undecided, since the lowest states are too close to rank with confidence."]}, "run_times": {"this_property": ["r²SCAN single point (10 atoms, 216 k-points, spin-polarised): 79 s on 4 vCPUs (Intel Xeon).", "NumPy and SciPy, dipolar sum over the spin density: 12 s on 4 vCPUs (Intel Xeon).", "r²SCAN single point with force-theorem magnetic anisotropy, continued from the converged state, 2 runs (10 atoms, 216 k-points, spin-polarised): 11 min (1,728-point k-mesh for the non-self-consistent bands) and 20 min (5,832-point k-mesh for the non-self-consistent bands) on 4 vCPUs (Intel Xeon).", "Together these used 2.1 vCPU-hours."]}}